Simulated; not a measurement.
{"material": "amorphous SiO₂/largely crystalline HfO₂ with an oxide layer of 75% Ba and 25% Cs", "family": "dipole layers between amorphous silica and largely crystalline hafnia", "design": {"dopant": "Ba", "codopant": "Cs", "share": 25}, "added_cations_1e14_per_cm2": {"Ba": 5.44, "Cs": 1.81}, "method": "Learned potentials made this structure. NEP89 quenched the two films, and PET-MAD relaxed them, and then, with every mass set to 25 u, melted the middle of the stack at 5000 K, held it at 3200 K for 4.5 ps, cooled it to 1400 K in 9 ps and then to 100 K, and relaxed it. r²SCAN at 500 eV (PAW, Γ point, dipole correction) then relaxed it for up to 12 steps, towards 0.12 eV/Å. Atoms tagged 0 stayed where the potentials put them, and those tagged 2 moved as one body. The undoped stacks' and crystalline oxides' values were calculated beforehand in the DFT code, with the same PAW files. A threshold shift is the vacuum step of a blank, which is the same stack with a layer of HfO₂, less this stack's.", "check_against_measurements": "This method missed its check: for six elements, differences between mean shifts were 0.32 V off, where 0.25 was allowed and predicting no change gives 0.44. That supports a large change's direction, and not its size. The other quantities are unchecked. No measured shift was compared for Ba. No measured shift was compared for Cs.", "limits": "There is no silicon channel, gate metal or fixed charge, and the layer was put at the interface by hand. The potentials have no explicit long-range electrostatics. PET-MAD's energies favour large dipoles more than r²SCAN's do, so it probably exaggerates differences between layers. The slab's free faces can set its gap. The melt's height is fixed by an assumed volume for each oxide, which the added thickness mostly repeats.", "note": "This is one small glass. Its step scatters from glass to glass by 0.6 to 1.2 V, depending on the layer, so only the mean of many is a prediction. A state's shares are as the DFT code divides it among the atoms, and another division would give other shares.", "zero_of_the_shifts": "The blank only adds HfO₂ to HfO₂, which should shift nothing, yet its vacuum step lies 0.26 ± 0.05 V from that of the stack with no layer, for an unknown cause. So the zero of these shifts is unsure by about that much, and those from the blank were mostly more negative than the measured ones.", "threshold_shift_of_all_cells_V": {"mean": -1.542, "standard_error": 0.089, "cells": 127, "mean_from_the_stack_with_no_layer": -1.273}, "r2SCAN": {"vacuum_step_hafnia_less_silica_eV": -0.958, "slab_gap_eV": 3.346, "highest_filled_state_shares": {"Si": 0.01, "O": 0.93, "Hf": 0.0, "Ba": 0.06, "Cs": 0.0}, "lowest_empty_state_shares": {"Si": 0.0, "O": 0.41, "Hf": 0.58, "Ba": 0.01, "Cs": 0.0}, "threshold_shift_V": -0.515, "largest_force_left_eV_per_angstrom": 0.883, "dopants": {"Ba": {"effective_coordination_number": 4.43, "oxygen_bond_angstrom": 2.596, "share_of_its_oxygens_on_Si": 0.53, "share_of_its_oxygens_on_Hf": 0.4}, "Cs": {"effective_coordination_number": 6.37, "oxygen_bond_angstrom": 3.123, "share_of_its_oxygens_on_Si": 0.21, "share_of_its_oxygens_on_Hf": 0.79}}, "Si_O_Si_bridges": 45, "oxygens_on_one_Si": 6, "O_O_bonds": 0}, "structure_from_the_learned_potentials": {"cell_angstrom": [10.5, 10.5, 30.0], "elements": "Si Si O O O O O Si O O Si O O O Si O O O Si O O Si Si O O O O Si O O O O Si O Si O Si O Si O O O O O Si O Si Si Si O O Si Si O O O O O O Si O O O O O Si O Si Si O Si O O O O Hf O Hf Hf Hf O O O O O O Hf Hf Hf O O O Hf Hf Hf O O O O O Hf O O O O Hf Hf O O Hf O Hf O O O Hf Hf O O O Hf Hf O O Hf O Hf Hf O Hf O Hf O O O O O O O O O O O O Ba Cs O O Cs Ba Ba Ba O O O O Ba Ba O", "tags": "000111010100000011001001000110110001111011011111100000000101101100010110222122122112112112122112112122221111222212121212121111222122111111112222111111111111111", "positions_angstrom": [[7.484, 8.54, 6.253], [7.099, 0.85, 6.242], [1.597, 6.34, 5.911], [6.716, 8.721, 11.655], [6.111, 0.889, 12.024], [5.51, 3.587, 12.097], [4.735, 9.194, 8.92], [1.837, 8.729, 11.653], [6.748, 2.186, 5.376], [0.615, 0.836, 11.171], [2.865, 2.581, 6.378], [6.34, 3.605, 7.486], [8.898, 7.745, 6.3], [1.711, 3.65, 5.942], [1.023, 4.974, 6.553], [5.766, 0.5, 7.142], [4.186, 5.815, 11.346], [8.394, 5.141, 12.475], [5.43, 6.338, 6.017], [4.28, 2.982, 5.738], [5.359, 2.048, 14.302], [6.027, 9.98, 8.392], [9.657, 0.68, 8.072], [2.114, 4.88, 12.751], [5.428, 6.012, 7.632], [2.886, 7.628, 7.868], [1.308, 4.886, 8.155], [5.048, 4.502, 10.855], [1.556, 6.198, 10.419], [9.919, 5.189, 6.361], [6.754, 0.116, 9.677], [9.865, 3.528, 14.042], [6.574, 5.019, 8.269], [10.076, 2.051, 8.866], [5.82, 3.424, 5.945], [1.471, 3.238, 10.129], [6.977, 10.247, 11.276], [2.161, 1.999, 13.083], [2.57, 5.969, 11.738], [6.456, 7.503, 5.587], [3.09, 1.338, 10.524], [9.907, 4.746, 9.745], [7.07, 8.876, 7.801], [2.3, 7.429, 12.478], [6.114, 2.237, 12.936], [6.345, 4.971, 9.892], [8.877, 3.638, 12.774], [2.137, 1.047, 11.849], [9.998, 10.228, 10.85], [3.097, 2.569, 7.978], [2.08, 8.963, 5.782], [1.762, 10.338, 6.612], [2.645, 7.499, 6.263], [8.332, 1.097, 7.262], [2.472, 10.2, 8.056], [7.482, 9.965, 5.442], [10.321, 6.966, 8.311], [2.528, 8.714, 10.215], [4.007, 6.961, 5.574], [0.58, 5.767, 9.237], [2.363, 10.019, 12.45], [2.395, 1.121, 5.857], [9.659, 10.052, 9.255], [4.074, 3.702, 9.889], [0.201, 0.15, 6.942], [9.241, 6.435, 7.19], [7.943, 5.784, 7.882], [10.349, 3.145, 10.063], [3.154, 8.936, 8.79], [0.191, 8.811, 11.39], [2.893, 2.663, 9.587], [5.884, 4.93, 5.289], [5.53, 4.242, 22.694], [5.533, 7.742, 22.688], [8.058, 0.749, 22.889], [8.163, 8.045, 20.579], [8.055, 7.747, 22.886], [4.274, 0.742, 24.272], [6.101, 0.813, 20.511], [9.524, 4.244, 24.284], [2.804, 7.739, 22.879], [2.487, 0.726, 18.616], [3.532, 3.912, 18.789], [0.283, 0.755, 22.69], [1.893, 2.478, 16.284], [1.728, 9.413, 21.041], [4.275, 4.24, 24.277], [8.005, 5.159, 19.573], [2.882, 0.501, 20.47], [5.564, 2.494, 24.652], [0.109, 2.085, 18.918], [0.279, 4.242, 22.701], [9.524, 7.745, 24.272], [0.509, 4.016, 20.542], [2.661, 5.826, 18.225], [3.124, 2.488, 24.706], [6.97, 9.535, 21.146], [8.053, 5.659, 17.663], [0.315, 9.497, 24.635], [4.477, 9.653, 20.268], [1.692, 9.493, 23.167], [0.282, 7.741, 22.69], [2.808, 0.745, 22.881], [3.125, 9.49, 24.693], [6.85, 7.773, 19.143], [9.388, 0.557, 18.834], [4.888, 3.954, 20.425], [5.619, 5.197, 15.787], [8.374, 6.0, 24.705], [9.527, 0.746, 24.275], [5.534, 0.752, 22.692], [1.688, 2.492, 23.18], [2.427, 5.702, 16.381], [5.563, 9.493, 24.639], [7.426, 0.85, 19.024], [6.94, 5.995, 23.177], [1.934, 2.622, 18.164], [8.055, 4.246, 22.898], [1.766, 2.464, 20.999], [3.125, 5.995, 24.703], [0.769, 7.716, 20.378], [6.942, 9.497, 23.176], [1.412, 5.9, 21.049], [9.532, 2.923, 11.418], [5.121, 7.561, 20.32], [9.111, 3.753, 20.252], [4.272, 7.74, 24.267], [1.687, 5.99, 23.18], [8.376, 9.496, 24.704], [6.081, 6.265, 17.293], [0.314, 5.997, 24.651], [6.94, 2.496, 23.182], [4.385, 1.876, 20.293], [9.669, 9.215, 19.833], [9.534, 0.135, 17.008], [6.627, 2.637, 21.096], [6.993, 6.267, 21.073], [4.254, 5.858, 20.761], [1.563, 7.488, 18.657], [9.078, 7.418, 14.5], [8.376, 2.495, 24.711], [5.563, 5.994, 24.644], [0.316, 2.492, 24.654], [2.804, 4.241, 22.894], [8.448, 7.023, 10.878], [4.331, 9.789, 16.689], [1.07, 4.522, 18.697], [7.67, 2.615, 13.186], [7.354, 2.806, 16.351], [0.432, 5.794, 14.539], [3.54, 3.783, 14.675], [9.035, 8.065, 16.796], [6.53, 7.832, 16.266], [9.495, 6.6, 20.084], [6.155, 4.54, 19.053], [4.437, 6.989, 18.42], [0.291, 1.304, 14.737], [6.74, 6.9, 13.932], [8.604, 10.495, 11.593]]}, "structure_after_r2SCAN": {"cell_angstrom": [10.5, 10.5, 30.0], "elements": "Si Si O O O O O Si O O Si O O O Si O O O Si O O Si Si O O O O Si O O O O Si O Si O Si O Si O O O O O Si O Si Si Si O O Si Si O O O O O O Si O O O O O Si O Si Si O Si O O O O Hf O Hf Hf Hf O O O O O O Hf Hf Hf O O O Hf Hf Hf O O O O O Hf O O O O Hf Hf O O Hf O Hf O O O Hf Hf O O O Hf Hf O O Hf O Hf Hf O Hf O Hf O O O O O O O O O O O O Ba Cs O O Cs Ba Ba Ba O O O O Ba Ba O", "tags": "000111010100000011001001000110110001111011011111100000000101101100010110222122122112112112122112112122221111222212121212121111222122111111112222111111111111111", "positions_angstrom": [[7.484, 8.54, 6.253], [7.099, 0.85, 6.242], [1.597, 6.34, 5.911], [6.581, 8.718, 11.509], [5.995, 0.814, 12.025], [5.378, 3.494, 12.022], [4.735, 9.194, 8.92], [1.893, 8.799, 11.663], [6.748, 2.186, 5.376], [0.553, 0.9, 11.269], [2.865, 2.581, 6.378], [6.34, 3.605, 7.486], [8.898, 7.745, 6.3], [1.711, 3.65, 5.942], [1.023, 4.974, 6.553], [5.766, 0.5, 7.142], [4.189, 5.834, 11.412], [7.797, 4.995, 12.256], [5.43, 6.338, 6.017], [4.28, 2.982, 5.738], [5.196, 2.083, 14.255], [6.027, 9.98, 8.392], [9.657, 0.68, 8.072], [2.001, 4.934, 12.685], [5.428, 6.012, 7.632], [2.886, 7.628, 7.868], [1.308, 4.886, 8.155], [5.008, 4.504, 10.827], [1.562, 6.254, 10.384], [9.919, 5.189, 6.361], [6.743, 0.184, 9.648], [9.626, 3.75, 13.808], [6.574, 5.019, 8.269], [10.076, 2.051, 8.866], [5.82, 3.424, 5.945], [1.39, 3.258, 10.138], [6.91, 10.242, 11.23], [2.064, 2.029, 13.16], [2.548, 6.013, 11.706], [6.456, 7.503, 5.587], [3.033, 1.421, 10.561], [9.892, 4.794, 9.767], [7.07, 8.876, 7.801], [2.33, 7.476, 12.467], [5.977, 2.188, 12.895], [6.283, 4.921, 9.865], [8.576, 3.647, 12.599], [2.096, 1.115, 11.898], [9.98, 10.273, 10.877], [3.097, 2.569, 7.978], [2.08, 8.963, 5.782], [1.762, 10.338, 6.612], [2.645, 7.499, 6.263], [8.332, 1.097, 7.262], [2.472, 10.2, 8.056], [7.482, 9.965, 5.442], [10.321, 6.966, 8.311], [2.542, 8.731, 10.216], [4.007, 6.961, 5.574], [0.57, 5.785, 9.223], [2.445, 10.085, 12.431], [2.395, 1.121, 5.857], [9.684, 10.077, 9.279], [3.923, 3.834, 9.876], [0.201, 0.15, 6.942], [9.241, 6.435, 7.19], [7.943, 5.784, 7.882], [10.271, 3.178, 10.039], [3.154, 8.936, 8.79], [0.251, 8.898, 11.441], [2.822, 2.716, 9.582], [5.884, 4.93, 5.289], [4.723, 5.091, 22.262], [4.726, 8.592, 22.255], [7.251, 1.598, 22.456], [7.356, 8.752, 20.157], [7.248, 8.596, 22.453], [3.467, 1.591, 23.839], [5.365, 1.63, 20.071], [8.716, 5.094, 23.851], [1.997, 8.588, 22.446], [1.788, 1.577, 18.18], [2.675, 4.645, 18.53], [-0.524, 1.604, 22.258], [1.244, 3.388, 15.851], [0.938, 10.227, 20.583], [3.468, 5.089, 23.845], [7.224, 5.693, 19.388], [2.124, 1.309, 20.019], [4.757, 3.343, 24.219], [-0.824, 2.511, 17.776], [-0.528, 5.092, 22.268], [8.717, 8.595, 23.84], [-0.21, 4.998, 20.17], [2.014, 6.587, 17.976], [2.317, 3.337, 24.274], [6.27, 10.364, 20.708], [7.399, 6.306, 17.533], [-0.492, 10.346, 24.202], [3.739, 10.478, 19.82], [0.885, 10.342, 22.735], [-0.525, 8.59, 22.257], [2.001, 1.595, 22.449], [2.318, 10.339, 24.26], [6.051, 8.614, 18.72], [8.463, 1.036, 18.127], [4.05, 4.756, 20.051], [5.161, 5.624, 15.568], [7.567, 6.85, 24.273], [8.72, 1.596, 23.842], [4.728, 1.602, 22.26], [0.881, 3.342, 22.748], [2.048, 6.342, 16.135], [4.756, 10.343, 24.207], [6.55, 1.567, 18.458], [6.133, 6.844, 22.744], [1.026, 3.406, 17.721], [7.248, 5.095, 22.465], [0.874, 3.308, 20.473], [2.318, 6.844, 24.27], [-0.045, 8.544, 19.93], [6.135, 10.346, 22.743], [0.724, 6.798, 20.637], [9.32, 2.911, 11.299], [4.327, 8.406, 19.824], [8.519, 4.308, 19.755], [3.466, 8.589, 23.834], [0.88, 6.839, 22.747], [7.57, 10.345, 24.271], [5.459, 6.869, 16.986], [-0.493, 6.846, 24.219], [6.133, 3.346, 22.75], [3.62, 2.68, 20.003], [8.861, 9.842, 19.296], [8.537, 0.306, 16.401], [5.915, 3.491, 20.624], [6.146, 7.047, 20.652], [3.389, 6.697, 20.22], [0.731, 8.184, 18.221], [8.719, 7.382, 13.796], [7.569, 3.344, 24.278], [4.756, 6.843, 24.211], [-0.491, 3.341, 24.222], [1.997, 5.091, 22.462], [8.711, 7.186, 11.413], [4.647, 10.674, 16.3], [0.231, 5.287, 18.236], [7.552, 2.486, 13.156], [7.262, 3.633, 16.027], [0.286, 5.858, 14.413], [3.415, 3.911, 14.574], [8.685, 8.258, 16.155], [6.142, 8.233, 15.798], [8.698, 7.208, 19.894], [5.347, 5.308, 18.688], [3.759, 7.797, 17.943], [-0.089, 1.598, 14.655], [6.116, 7.046, 13.572], [8.547, 10.426, 11.591]]}, "run_times": ["melt and quench of 2 cells with the learned potential PET-MAD, 64 runs (159 atoms): 1,975 to 6,452 s each on 4 vCPUs (AMD EPYC, Intel Xeon).", "r²SCAN relaxation, 127 runs (159 atoms): 155 to 1,009 s each on 16 vCPUs (AMD EPYC, Intel Xeon).", "HSE06 single point, 4 runs (159 atoms): 439 to 896 s each on 16 vCPUs (AMD EPYC, Intel Xeon).", "r²SCAN relaxation (159 atoms): 468 s on 16 vCPUs (AMD EPYC)."]}